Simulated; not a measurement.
{"formula": "ScTi2Al3", "space_group": "Imma", "property": "magnetic ground state among collinear orders", "method": {"name": "r²SCAN", "program": "dft", "known_error": "On metals with no moment on V to Ni or in an f shell in our tests, it told rightly whether a magnet has a net moment or is an antiferromagnet in 4 of 7, gave moments to 7 of 18 that have no magnetic order, and made weak magnets' moments several times too large. Its competing phases and elements may have used any of our builds. Put on one zero, their energies agreed within 0.13 meV per atom in nine of ten, but about one magnetic run in fifty ended in another state."}, "notes": ["The moments are spins alone, and a site's is that within a sphere whose radius is about 0.4 of its atom's shortest bond.", "A label such as Ti1 counts that element's sites, in the structure's order.", "r²SCAN can give a metal moments that are too large, or that the real one lacks, and can choose the wrong order."], "caution": "Some of these results are doubtful; see the notes after them.", "values": {"magnetic_order": "antiferromagnetic", "kind_of_order_is_decided_in_this_method": true, "net_moment_μB_per_formula_unit": 0.0, "site_moments_μB": {"Sc": [0.25, -0.25], "Ti1": [0.96, -0.96], "Ti2": [0.19, -0.19]}, "list_of_orders": [{"order": "the ground state's order (spins opposed in all of the Ti1–Ti2 pairs at 2.84 Å, none of the Ti2–Ti2 pairs at 2.90 Å, none of the Sc–Sc pairs at 2.93 Å and all of the Sc–Ti2 pairs at 4.00 Å)", "energy_meV_per_magnetic_atom": -14.6}, {"order": "spins opposed in all of the Ti1–Ti2 pairs at 2.84 Å and all of the Ti2–Ti2 pairs at 2.90 Å (0.1 μB on Sc)", "energy_meV_per_magnetic_atom": -5.4}, {"order": "spins opposed in all of the Ti1–Ti2 pairs at 2.84 Å, all of the Ti2–Ti2 pairs at 2.90 Å, none of the Sc–Sc pairs at 2.93 Å and all of the Sc–Ti2 pairs at 4.00 Å", "energy_meV_per_magnetic_atom": -3.7}, {"order": "parallel spins (0.8 μB on only half of the Ti)", "energy_meV_per_magnetic_atom": 0}]}, "structure": {"cell": {"a": 4.052, "b": 8.364, "c": 12.162}, "sites": [["Sc", "4e", 0, 0.25, 0.1634], ["Ti", "4e", 0, 0.25, 0.5022], ["Ti", "4e", 0, 0.25, 0.834], ["Al", "4a", 0, 0, 0], ["Al", "8h", 0, 0.0085, 0.6654]], "relaxed_in": "r²SCAN", "starting_structure": "a calculated one from the Alexandria database"}, "ground_state": {"method": "r²SCAN", "program": "dft", "energy_above_hull_meV_per_atom": 25}, "notes_on_the_results": {"notes": ["By their coarse meshes of k-points, the list's energies can be several meV off.", "Spins are parallel out to 4.05 Å, and opposed in all of the Ti1–Ti1 pairs at 4.18 Å and in all at 5.82 Å. That leaves out the Ti atoms with smaller moments. The spins form alternating (010) layers, 4.2 Å apart.", "This is the lowest state found from 21 collinear starts. The list's distances and energies, per magnetic atom, are from rougher runs with fewer k-points, on the structure relaxed from parallel spins. With the two compared states relaxed and with the full k-points, this state lies 25 meV per magnetic atom below parallel spins. The list leaves out further states, from −1.4 up. The atoms that count as magnetic here are half of the Ti."]}}